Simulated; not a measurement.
{"formula": "Sr9Tl4H", "space_group": "I4/m", "property": "relaxed structure and formation energy", "method": {"name": "r²SCAN", "program": "our DFT code", "known_error": "On alloys and other crystals with few anions or none in our tests, it missed measured formation enthalpies by 0.05 eV per atom and volumes by 1.5% on average. Its competing phases and elements may have used any of our builds. Put on one zero, their energies agreed within 0.13 meV per atom in nine of ten, but about one magnetic run in fifty ended in another state."}, "notes": ["A learned potential took the relaxation's first steps, and DFT finished it. No distortion of lower symmetry was looked for, except any that an order of spins or orbitals brings, so the crystal may be unstable against one.", "The values with spin–orbit coupling rest on a further run, with no atom moved. All the others leave it out. In our tests on six compounds, our DFT code and VASP differed by 0.01 eV per atom on average in the coupling's effect on the formation energy.", "The hull is built from a list of measured and predicted phases of these elements, in the same method. Most of those were relaxed by a learned potential and then loosely by DFT, which in a few left the potential's cell as it was.", "Without spin–orbit coupling, which lowers free atoms of Tl, Pb, Bi and Po, the cohesive energy is too high.", "The states at the Fermi level are averaged over about 0.1 eV.", "A label such as Sr1 counts that element's sites, in the structure's order.", "The formation energy is relative to fcc Sr (ferromagnetic in r²SCAN, unlike the real metal; the moments lower that metal by about 8 meV per Sr atom), hcp Tl and H₂ molecules.", "Our list of phases has no other structure of this formula, so none was compared."], "values": {"formation_energy_eV_per_atom": -0.415, "energy_above_hull_meV_per_atom": 7, "cohesive_energy_eV_per_atom": 2.33, "band_gap_eV": 0.0, "states_at_fermi_level_per_eV_per_atom": 0.97, "unenhanced_sommerfeld_coefficient_mJ_per_K2_per_mol_of_atoms": 2.29, "density_g_per_cm3": 5.27, "volume_Å3_per_atom": 36.16, "magnetic_order": "none", "formation_energy_with_spin_orbit_eV_per_atom": -0.456, "band_gap_with_spin_orbit_eV": 0.0, "states_at_fermi_level_with_spin_orbit_per_eV_per_atom": 0.9, "dimensions_of_bonding": 3, "is_polar": false, "nearest_neighbours_Å": {"Sr–H": 2.83, "Sr–Tl": 3.34}, "neighbours": {"Sr1": "2 H at 2.83 Å (180° apart) and 4 Tl at 3.45 Å", "Sr2": "4 Tl (1 at 3.34, 2 at 3.48 and 1 at 4.14 Å) and 8 Sr at 3.84 to 4.21 Å", "Sr3": "1 H at 2.84 Å, 5 Tl (2 at 3.52, 1 at 3.60 and 2 at 4.00 Å) and 8 Sr at 3.84 to 4.13 Å", "Tl": "10 Sr at 3.34 to 4.14 Å", "H": "6 Sr (2 at 2.83 and 4 at 2.84 Å) [HSr₆ octahedron]"}, "lowest_mixture_of_other_formulas": [{"formula": "Sr28Tl11", "space_group": "Imm2", "share_of_atoms": 0.737, "formation_energy_eV_per_atom": -0.367, "structure_is_by_analogy": true}, {"formula": "SrTl", "space_group": "Pm-3m", "share_of_atoms": 0.155, "formation_energy_eV_per_atom": -0.518, "structure_is_from": "the Materials Project"}, {"formula": "SrH2", "space_group": "Pnma", "share_of_atoms": 0.107, "formation_energy_eV_per_atom": -0.661, "structure_is_from": "the Materials Project"}], "energy_above_that_mixture_meV_per_atom": 7}, "structure": {"cell": {"a": 13.383, "c": 5.653}, "sites": [["Sr", "2a", 0, 0, 0], ["Sr", "8h", 0.1114, 0.3781, 0], ["Sr", "8h", 0.3177, 0.6079, 0], ["Tl", "8h", 0.0962, 0.7606, 0], ["H", "2b", 0, 0, 0.5]], "relaxed_in": "r²SCAN", "before_relaxation": {"source": "a calculated one, made by putting other elements into a structure from the Materials Project or the Crystallography Open Database and relaxing it with the learned potential PET-OMat", "space_group": "I4/m", "cell": {"a": 13.479, "c": 5.701}, "sites": [["Sr", "2a", 0, 0, 0], ["Sr", "8h", 0.111, 0.3807, 0], ["Sr", "8h", 0.3172, 0.6069, 0], ["Tl", "8h", 0.0961, 0.7617, 0], ["H", "2b", 0, 0, 0.5]]}}, "notes_on_the_results": {"notes": ["No lower state came from starting with parallel or opposed spins. The relaxation ended with a net 0.36 μB in its cell of 14 atoms, which counts as only a trace, so the final run had no spin."]}, "run_times": {"relaxation_and_ground_state": ["The learned potential PET-MAD, first guess at the structure, which DFT may not use (14 atoms): 11 s on 4 vCPUs (AMD EPYC).", "Our DFT code, r²SCAN single point, 4 runs (14 atoms): from 9 s (80 k-points, light settings) to 81 s (24 k-points, spin-polarised) on 4 vCPUs, summing to 2.6 min.", "Our DFT code, r²SCAN single point, 7 runs (light settings): from 11 s (14 atoms, 81 k-points) to 77 s (14 atoms, 81 k-points, spin-polarised) on 16 vCPUs, summing to 3.7 min.", "Our DFT code, r²SCAN relaxation, 3 runs (14 atoms): from 17 s (180 k-points, 3 steps) to 40 s (81 k-points, spin-polarised, 5 steps) on 16 vCPUs (AMD EPYC), summing to 89 s.", "Our DFT code, r²SCAN single point with band energies (14 atoms, 81 k-points, bands at 101 k-points): 18 s on 16 vCPUs (AMD EPYC).", "Our DFT code, r²SCAN single point with density of states (14 atoms, 45 k-points, 360-point k-mesh for the density of states): 13 s on 16 vCPUs (Intel Xeon).", "Our DFT code, r²SCAN+SOC single point with density of states (14 atoms, 45 k-points, 360-point k-mesh for the density of states): 40 s on 16 vCPUs (Intel Xeon).", "Together these used 1.9 vCPU-hours."]}}